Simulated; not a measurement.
{"formula": "BaAg2In2", "space_group": "I4/mmm", "property": "orbital make-up of the electronic states", "method": {"name": "r²SCAN, with Löwdin's projections of the states", "program": "our DFT code", "known_error": "In our tests on 61 crystals, our DFT code and VASP agreed within 0.05 eV on a centre and 1 point on a share nine times in ten, but another choice of orbitals often changes a share by 10 to 60% of itself, and typically moves a centre by 0.1 eV, or by 0.3 for an early metal's d and 0.7 for a metal's p."}, "notes": ["Our DFT code projects the states on free atoms' orbitals, made orthogonal by Löwdin's method, and our own script averages over energy, so counts and shares are approximate.", "A shell's centre is the mean energy of the middle 80% of its filled states, over all its element's atoms, and its marks are the means around their 10% and 90% points. Its count includes its share of the bonds, so a formally empty shell has one too.", "Energies are from the Fermi level, and states are counted down to −12 eV, or −17 for Ba 5p, In 5s and In 5p. A shell may have gaps between its marks, so its centre is a mean and needn't be a level. Weight in a distant band can pull a mark far out, and the centre too.", "Densities of states are of both spins, and are converged to about 5%, except beside narrow peaks and in dips. Those at the Fermi level are averaged over about 0.1 eV, so beside a steep edge they take in its tail.", "The rest of the states lies in shells that aren't named, such as most elements' outer s, or in no orbital, as between the atoms. Most metals' empty p shells aren't projected on, so their neighbours' counts and shares take in part of that weight.", "The empty d shell of Ba is projected on for the shares, and not for the counts.", "The d shell of Ba is wide enough to take in part of the neighbours' states, so its weight at the Fermi level can be too high.", "These states are calculated without spin–orbit coupling, which would split Ba 5p and In 5p."], "caution": "The crystal's structure or ground state is in some doubt; see the notes after the results.", "values": {"filled_shells": {"Ba 5p": {"electrons_per_atom": 6.0, "centre_eV": -13.8, "lower_mark_eV": -13.9, "upper_mark_eV": -13.7}, "Ag 4d": {"electrons_per_atom": 9.8, "centre_eV": -4.92, "lower_mark_eV": -5.6, "upper_mark_eV": -4.2}, "In 5s": {"electrons_per_atom": 1.4, "centre_eV": -5.22, "lower_mark_eV": -7.7, "upper_mark_eV": -1.5}, "In 5p": {"electrons_per_atom": 2.4, "centre_eV": -2.4, "lower_mark_eV": -6.4, "upper_mark_eV": -0.3}}, "states_at_the_fermi_level_per_eV_per_atom": 0.56, "mean_states_per_eV_per_atom_in_ranges_from_the_fermi_level": {"−1.5 to 0 eV": 0.48, "−0.3 to 0 eV": 0.58, "0 to 0.3 eV": 0.53, "0 to 1.5 eV": 0.45}, "shares_at_the_fermi_level_percent": {"In 5p": 51, "Ba 5d": 26, "In 5s": 5, "Ag 4d": 4, "the rest": 14}, "states_at_the_fermi_level_per_eV_per_atom_of_its_element": {"Ba 5d": 0.74, "Ag 4d": 0.058, "In 5s": 0.065, "In 5p": 0.71}}, "structure": {"cell": {"a": 4.723, "c": 12.114}, "sites": [["Ba", "2a", 0, 0, 0], ["Ag", "4e", 0, 0, 0.3833], ["In", "4d", 0, 0.5, 0.25]], "relaxed_in": "r²SCAN", "starting_structure": "a calculated one from the Open Quantum Materials Database"}, "ground_state": {"method": "r²SCAN", "program": "our DFT code", "energy_above_hull_meV_per_atom": 53, "magnetic_order": "none"}, "notes_on_the_results": {"notes": ["Within 1.5 eV of the Fermi level the density of states, per eV and atom and averaged over about 0.1 eV, is highest (0.62) at −0.30 eV. Within 1.5 eV of the Fermi level it is lowest (0.27) at the lower end of that range.", "The remaining notes are on the crystal's structure and ground state.", "Another structure of this formula, one built by analogy with a form of BaAu₂In₂, in space group Pnma, lies 23 meV per atom below the crystal."]}, "run_times": {"this_property": ["Our DFT code, r²SCAN single point with density of states, 2 runs (5 atoms, 8×8×8 k-mesh, 15×15×15 k-mesh for the density of states): 32 s each on 4 vCPUs (AMD EPYC).", "Of these, the runs added for the analysis of the shells (methods run: r²SCAN) used 2.1 vCPU-minutes.", "Of these, the runs added for the analysis of the Fermi level (methods run: r²SCAN) used 2.1 vCPU-minutes.", "A calculation may also rest on runs that weren't added for it."]}}